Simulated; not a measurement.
{"formula": "BaPd2P2", "space_group": "P4/mmm", "property": "optical response and colour of a metal", "method": {"name": "r²SCAN", "program": "dft", "known_error": "In our tests on 21 metals, its reflectance near 633 nm missed the measured one by 4 percentage points in the median, but by 19 to 28 in copper, TiN and AuAl₂, and in an earlier test by 38 in VN."}, "notes": ["The spectrum is that of independent particles, without local fields or spin–orbit coupling. The free electrons' damping isn't calculated, but taken as 0.1 eV. The transitions between bands are smeared by 0.1 eV, and their lifetimes, which would smooth peaks and dips, are left out.", "A reflectance is a flat surface's at normal incidence, and the colour is that of its mirror reflection in daylight. They and ε are means over polarisations. The film is free-standing and has that mean ε, and the sunlight is AM1.5G. The sphere is far smaller than the wavelength, and a value for a range is a mean over photon energy.", "The lowest plasmon is taken as the first energy at which ε₁ rises through zero with an ε₂ under 2, or under 5 if that zero is sharp. The strongest peak of energy loss can lie far higher. Over 8 eV ε₁ often grazes zero, so the plasmon can be many eV wide, and another zero could have counted. Its energy hasn't been tested against measurement."], "caution": "The crystal's structure or ground state is in some doubt; see the notes after the results.", "values": {"unscreened_plasma_energy_of_free_electrons_eV": 4.47, "least_unscreened_plasma_energy_over_polarisations_eV": 3.46, "polarisation_of_plasmon_and_onset": "across c", "lowest_plasmon_eV": 12.58, "interband_onset_eV": null, "reflectance_percent": {"450 nm": 31, "550 nm": 31, "633 nm": 32, "650 nm": 32}, "permittivity_at_633_nm": {"ε1": 1.6, "ε2": 6.3}, "interband_ε2": {"0.5 eV": 15, "0.75 eV": 15, "1 eV": 13, "1.25 eV": 9.3, "1.5 eV": 8.0, "2 eV": 6.1, "3 eV": 6.6, "5 eV": 4.9}, "colour_CIELAB": {"L*": 63, "a*": 0, "b*": -1, "C*": 1}, "sunlight_absorbed_by_an_opaque_piece_percent": 54, "daylight_through_a_10_nm_film_percent": 52, "width_of_hyperbolic_range_eV": 0.0, "absorption_of_a_small_sphere_in_water_um2_per_um3": {"400 to 700 nm": 22, "700 to 1350 nm": 14}, "mean_interband_ε2_from_800_to_2500_nm": 12}, "structure": {"cell": {"a": 4.277, "c": 5.727}, "sites": [["Ba", "1a", 0, 0, 0], ["Pd", "2e", 0, 0.5, 0.5], ["P", "2h", 0.5, 0.5, 0.2931]], "relaxed_in": "r²SCAN", "starting_structure": "a calculated one from the Materials Project"}, "ground_state": {"method": "r²SCAN", "program": "dft", "energy_above_hull_meV_per_atom": 0, "magnetic_order": "none"}, "notes_on_the_results": {"notes": ["The free electrons' plasma energy is 4.47 eV (4.9 across c and 3.5 along c). The plasmon is given for light polarised across c, where the crystal conducts best. That polarisation's ε₁ first rises through zero at 1.94 eV, but with an ε₂ of 6.8 that is too damped to count as a plasmon. The lowest zero that is sharp, or has little loss, is the plasmon at 12.58 eV.", "Up to 8 eV, the mean ε₂ of the transitions between bands has local peaks of 16 at 0.6 eV, 7.5 at 2.5 eV and 6.4 at 6.5 eV. For light polarised across c, the ε₂ of the transitions between bands is already over 1 at 0.3 eV, the lowest energy that is looked at, so no onset is given. A clear window, in which it stays under 1 just above the plasmon, is looked for only where the plasmon lies under 5 eV.", "At 633 nm, by axis, ε is 0.13 + 6.8i across c and 4.6 + 5.2i along c. Depending on the polarisation, it reflects 35% across c and 25% along c, a contrast of 11 points by the unrounded values.", "Between 0.5 and 5 eV, a small sphere of it in water absorbs with its most prominent peak at 4.83 eV, where its cross-section for each volume is 46 μm² per μm³ and ε is 1.2 + 4.3i for the polarisation that absorbs most. The sphere's plasmon needs ε₁ near −3.5 and a small ε₂.", "From 7.34 eV to 7.87 eV, ε₁ is negative for one polarisation and positive for another, and that is the widest of several such stretches. But to count as hyperbolic it has to be larger in size than ε₂ in both, and no such range is 0.05 eV wide. Within that stretch it comes nearest at 7.69 eV, where ε is 0.95 + 6.0i across c and −0.90 + 5.9i along c.", "The remaining notes are on the crystal's structure and ground state.", "Learned potentials relaxed some other structures of this formula and put them higher, and DFT didn't calculate them, so one may still be lower."]}, "run_times": {"this_property": ["r²SCAN single point with independent-particle optics (5 atoms, 588 k-points, 46 empty bands): 4.8 min on 4 vCPUs (AMD EPYC)."]}}